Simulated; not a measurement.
{"formula": "Sc2O", "space_group": "I4_1/amd", "property": "phonon-limited electrical resistivity", "method": {"name": "Harmonic phonons and their coupling to the electrons by linear response in r²SCAN, without spin–orbit coupling, and then the Boltzmann equation, whose result our own script scales to the converged plasma energy", "program": "dft", "known_error": "In our tests it gave 0.35 to 1.6 times the measured resistivities of 37 compounds, and typically 0.85 times."}, "notes": ["The mesh of phonons stands for a supercell 12 Å wide. The electrons' smearing of 0.4 eV, with which the phonons were calculated, can hide a weak charge-density wave. For the sums over the Fermi surface, the phonons and their coupling were interpolated onto a much denser mesh.", "The resistivity that is given without an axis is the inverse of the conductivity's mean over directions, the mean free path is a mean too, and the plasma energy a root mean square.", "In our tests on 20 superconductors, λ in r²SCAN was typically 1.5 times the value inferred from experiment."], "caution": "Some of these results are doubtful; see the notes after them.", "values": {"resistivity_300K_microohm_cm": 53, "resistivity_by_axis_300K_microohm_cm": {"a": 63, "c": 40}, "resistivity_rise_300K_percent_per_K": 0.41, "resistivity_77K_microohm_cm": 4.8, "resistivity_of_8nm_wire_along_best_of_three_axes_300K_microohm_cm": 56, "current_weighted_mean_free_path_300K_nm": 5.2, "drude_lifetime_300K_fs": 14, "electronic_thermal_conductivity_by_wiedemann_franz_300K_W_per_m_K": 14, "plasma_energy_eV": 2.6, "plasma_energy_by_axis_eV": {"a": 2.3, "c": 3.1}, "root_mean_square_fermi_speed_1e6_m_per_s": 0.33, "states_of_both_spins_at_fermi_level_per_eV_per_atom": 0.37, "electron_phonon_coupling_lambda": 0.27, "transport_electron_phonon_coupling": 0.3, "phonon_energy_below_which_half_of_the_transport_coupling_lies_meV": 26, "phonon_energy_below_which_half_of_the_resistivity_at_77K_lies_meV": 21}, "structure": {"origin_choice": 2, "cell": {"a": 4.369, "c": 9.75}, "sites": [["Sc", "8e", 0, 0.25, 0.1073], ["O", "4a", 0, 0.75, 0.125]], "relaxed_in": "r²SCAN", "starting_structure": "a calculated one, made by putting other elements into a structure from the Materials Project or the Crystallography Open Database and relaxing it with the learned potential PET-OMat"}, "ground_state": {"method": "r²SCAN", "program": "dft", "energy_above_hull_meV_per_atom": 0, "magnetic_order": "none"}, "notes_on_the_results": {"notes": ["The density of states is averaged over much less than 0.1 eV, and a mean over that range differs from it.", "In μΩ cm, the resistivity is 1207 times the transport coupling, λ_tr, over the square of the plasma energy in eV, times 0.88 for how fully 300 K excites the phonons, and times 1.12 for the rest: the current favours the states that scatter least, and the bands change within kT of the Fermi level. The rise with temperature and the value at 77 K are by Ziman's formula, which at 77 K lay 10 to 80% above the full Boltzmann equation in our tests.", "The wire is a square one along c, the best of three directions at right angles, whose walls scatter every electron diffusely. Wires in other directions may differ: in our two tests on cubic metals, they gave up to 7% more in NiAl, and about twice as much in ReO₃.", "The mean free path isn't scaled to the converged plasma energy, and its convergence with the mesh for the Fermi surface wasn't checked. With an eighth of the points on the mesh for the Fermi surface, the resistivity comes out 2% lower, and changes by up to 2% along single directions, and the wire's differs by 1%. The density of states on the mesh for the Fermi surface is 4% below the converged one, so λ is probably about as much too low. The figure that is given for the states at the Fermi level is the converged one, and not the mesh's. The phonons' own mesh wasn't refined. At q = (0.5, 0, 0.5) in the reciprocal axes of the cell that is given, where a distortion would double the primitive cell, the phonons are merely interpolated, so an instability there could be missed."]}, "run_times": {"this_property": ["r²SCAN single point, 2 runs (6 atoms): 6 s (972 k-points) and 11 s (128 k-points) on 4 vCPUs (Intel Xeon).", "r²SCAN relaxation (6 atoms, 400 k-points, 2 steps): 11 s on 4 vCPUs (Intel Xeon).", "r²SCAN DFPT electron–phonon coupling with its ground state, Boltzmann resistivity and Eliashberg equations (6 atoms, 432 k-points, 16-point q-mesh, 8,192-point fine k- and q-mesh): 39 min on 16 vCPUs (AMD EPYC).", "Together these used 10 vCPU-hours."]}}